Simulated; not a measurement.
{"formula": "C2H3KN8O2", "space_group": "P-1", "property": "band gap", "method": {"name": "HSE06, without phonons or spin–orbit coupling, but for the values that name the coupling", "program": "dft", "known_error": "In our tests on 150 semiconductors to which it gave 1 to 4 eV, HSE06 missed the measured gap by 0.3 eV on average, and was up to about 1 eV too narrow in ionic ones."}, "notes": ["Coordinates of k are in the reciprocal axes of the conventional cell."], "caution": "The crystal's structure or ground state is in some doubt; see the notes after the results.", "structure": {"cell": {"a": 4.584, "b": 6.789, "c": 11.375, "alpha": 83.32, "beta": 86.68, "gamma": 74.77}, "sites": [["K", "2i", 0.0827, 0.2133, 0.1132], ["C", "2i", 0.411, 0.7886, 0.5309], ["C", "2i", 0.4933, 0.2531, 0.6771], ["O", "2i", 0.2426, 0.3794, 0.8863], ["O", "2i", 0.3624, 0.8191, 0.0261], ["N", "2i", 0.2197, 0.3715, 0.6593], ["N", "2i", 0.2294, 0.8797, 0.616], ["N", "2i", 0.3312, 0.3339, 0.4262], ["N", "2i", 0.3304, 0.8239, 0.4141], ["N", "2i", 0.3581, 0.3183, 0.3092], ["N", "2i", 0.364, 0.8109, 0.2178], ["N", "2i", 0.3823, 0.808, 0.7156], ["N", "2i", 0.4981, 0.2544, 0.8805], ["H", "2i", 0.0889, 0.4284, 0.7281], ["H", "2i", 0.1218, 0.9282, 0.3951], ["H", "2i", 0.1439, 0.4061, 0.5751]], "relaxed_in": "r²SCAN+rVV10", "starting_structure": "a measured one from the Crystallography Open Database"}, "values": {"band_gap_eV": 3.69, "gap_type": "direct", "valence_top_at": "zone-boundary point k = (0.5, 0, 0.5)", "conduction_bottom_at": "zone-boundary point k = (0.5, 0, 0.5)", "least_direct_gap_eV": 3.69, "band_gap_with_spin_orbit_eV": 3.69}, "ground_state": {"method": "r²SCAN+rVV10", "program": "dft", "energy_above_hull_meV_per_atom": 365, "band_gap_eV": 2.83, "magnetic_order": "none"}, "notes_on_the_results": {"notes": ["Spin–orbit coupling doesn't change the gap in r²SCAN on this structure, and so is taken not to change HSE06's.", "The remaining notes are on the crystal's structure and ground state.", "Its volume ends 5% smaller than in the measured structure from which it began."]}, "run_times": {"this_property": ["HSE06 single point with band energies (32 atoms, 30 k-points, bands at 6 k-points): 29 s on 16 vCPUs (AMD EPYC).", "r²SCAN single point, 2 runs (32 atoms): 8 s (30 k-points) and 15 s (128 k-points) on 16 vCPUs (AMD EPYC).", "r²SCAN single point with band energies, 3 runs (32 atoms, 30 k-points): from 6 s (bands at 15 k-points) to 14 s (bands at 130 k-points) on 16 vCPUs (AMD EPYC), summing to 28 s.", "r²SCAN+SOC single point with band energies (32 atoms, 30 k-points, with a search for the band edges over many further k-points): 20 s on 16 vCPUs (AMD EPYC).", "Together these used 27 vCPU-minutes.", "Of these, the runs added for a study of the band edges with spin–orbit coupling (methods run: r²SCAN, r²SCAN+SOC) used 19 vCPU-minutes.", "A calculation may also rest on runs that weren't added for it."]}}